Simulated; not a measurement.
{"formula": "EuAl4S7", "space_group": "Pmn2_1", "property": "band gap", "method": {"name": "HSE06, without phonons or spin–orbit coupling", "program": "our DFT code", "known_error": "In our tests on three rock-salt chalcogenides of divalent europium, HSE06's gap was 1 to 1.5 eV narrower than the measured one, and we have no test on its other compounds."}, "notes": ["The least direct gap is taken within one spin.", "With divalent europium this gap depends on the code: VASP's is usually about 0.3 eV narrower than our DFT code's.", "HSE06 with spin–orbit coupling isn't set up here for magnets.", "Coordinates of k are in the reciprocal axes of the conventional cell.", "The remaining notes are on the crystal's structure and ground state.", "r²SCAN can make the volume of a compound of divalent Eu 5% too small.", "r²SCAN puts europium's filled 4f states too high, so the real gap may be much wider than r²SCAN's.", "r²SCAN can choose the wrong magnetic order, or give one to a crystal that really has none."], "caution": "The crystal's structure or ground state is in some doubt; see the notes after the results.", "structure": {"cell": {"a": 14.972, "b": 6.245, "c": 5.964}, "sites": [["Eu", "2a", 0, 0.1045, 0], ["Al", "4b", 0.1199, 0.6599, 0.2962], ["Al", "4b", 0.2488, 0.1746, 0.3085], ["S", "2a", 0, 0.8378, 0.4199], ["S", "4b", 0.1168, 0.315, 0.3922], ["S", "4b", 0.1189, 0.7092, 0.9235], ["S", "4b", 0.248, 0.8237, 0.4222]], "relaxed_in": "r²SCAN", "starting_structure": "a guess, made by putting other elements into another crystal's structure, and relaxing or resizing it with learned potentials"}, "values": {"band_gap_eV": 3.35, "gap_type": "indirect, but nearly direct", "valence_top_at": "zone-boundary point k = (0.5, 0, 0.5)", "conduction_bottom_at": "Γ", "least_direct_gap_eV": 3.37, "least_direct_gap_at": "Γ", "band_gap_with_spin_orbit_eV": null}, "ground_state": {"method": "r²SCAN", "program": "our DFT code", "energy_above_hull_meV_per_atom": 43, "band_gap_eV": 1.32, "magnetic_order": "ferromagnetic", "kind_of_order_is_decided_in_this_method": false}, "notes_on_the_results": {"notes": ["Both edges belong to the majority spin.", "The remaining notes are on the crystal's structure and ground state.", "The magnetic order is undecided, since the lowest states are too close to rank with confidence.", "The gap depends on the order: in r²SCAN and on the same k-points, another state, with opposed spins and no net moment, has a gap that is 0.10 eV wider."]}, "run_times": {"this_property": ["Our DFT code, HSE06 single point with band energies (24 atoms, 18 k-points, bands at 7 k-points, spin-polarised): 1.8 min on 16 vCPUs (Intel Xeon)."]}}